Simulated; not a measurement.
{"material": "A monolayer of In₂Se₃, of α-In₂Se₃'s type, at −2% biaxial strain", "series": ["A monolayer of In₂Se₃: the biaxial strain changes"], "method": "Plane-wave PAW DFT in VASP, with static nuclei and a dipole correction, for a free-standing layer. It's relaxed in r²SCAN+rVV10 at 500 eV and 9×9 k-points, and everything is relaxed again in each of r²SCAN, PBEsol and LDA. In PBEsol, in which some of its forms have small gaps, the energies of its path and forms are instead from single points on those structures, with 18×18 k-points. The strain is from each method's own relaxed lattice (positive is tensile), and is held. No larger cell was tried, so an antipolar or other form could lie lower. HSE06 gives single points on the r²SCAN+rVV10 structures, at 350 eV and 6×6 k-points. Levels are generalised Kohn–Sham ones, on the mesh and the lines of symmetry, or for HSE06 on its mesh and at the main method's edges and valleys. Spin–orbit coupling is left out unless it's named, and starts with spin were tried in r²SCAN+rVV10. The layer's type of structure is assumed, and it may never have been made in that form. The polar form is tested by shaking it and relaxing it again without symmetry, in one cell. A reversal is the same in every cell, on the polar form's lattice. Its path is a climbing-image elastic band without symmetry, by way of the lowest of several forms that lie midway between the polarities. Any other of those that lies under that band's top gets a band too, and the lowest top, to within 1%, is the barrier. It's tested for a lower way beside it, by its curvatures or, if it's a midway form, by a shake. HSE06's barrier is the summit of a curve through its energies and slopes at every point of r²SCAN+rVV10's path, and not its own saddle's. Where a path has both halves, only the lower one counts, since with its image it makes a whole path. Real layers switch by nuclei and moving walls, so the barrier gives no coercive field or Curie temperature. The FFT grids are set by hand, so that compared runs share them, and VASP warns wherever one is under its accurate size.", "definitions": "The cell is hexagonal, with 5 atoms. In the polar form the planes are stacked as AbBcA from the bottom, so that the lower metal is fourfold and the upper one sixfold, and reversal swaps those. The polar shift is the middle anion's height over the metals' mean. A metal counts as sixfold if its second distance to that anion is under 1.38 times its first, unless both metals' are over 1.3 times and they have slid over 0.3 of the lattice constant from the stacking AbCaB. The potential's step is the electrostatic potential in the vacuum above less that below, and so is positive where the dipole points up. An electron's vacuum level is that much higher below than above. The polarisation is the dipole per area, which is ε₀ times the step. The barrier is the top of the path over the polar form, with that form's lattice held.", "known_errors": ["Against measurements, r²SCAN+rVV10's mean absolute error, as a share of their mean, is 0.4% for lattice constants (16 values; 8% in changes between like cases, with 15 of 16 the right way; mark met); 21% for polar displacements in the types of NbOI₂ and CuInP₂S₆ (8 values, mostly too low; 33% in changes between like cases, with 5 of 5 the right way; mark missed); 5% for the metals' pairing in NbOI₂'s type (3 values, mostly too high; 16% in changes between like cases, with 3 of 3 the right way; mark met); and it's right on whether one cell is polar, antipolar or centred for 17 of 17 compounds (mark met). The marks are our own, and were set beforehand. Nearly all those measurements are of bulk crystals, and some at room temperature. They don't include the lattices of SnS, SnSe, GeS or GeSe, on which the methods differ far more.", "Polarisations and barriers weren't checked against measurements. In an early sample of these monolayers, r²SCAN+rVV10's barriers differ from the RPA's by 4.6% (4 cases, mostly above, and 8% at worst). A barrier depends steeply on the lattice. Repeats with other shakes and four times the search found no lower form, and moved the relaxed barriers by up to 0.2 meV a cell in SnS, GeSe and In₂Se₃, and 2.5 meV (0.9%) in CuInP₂S₆.", "In an early sample, Quantum ESPRESSO differs from VASP by 0.1% (2 cases, mostly below, and 0.8% at worst) in the polarisation, and 3.0% (2 cases, and 47% at worst) in the barrier. Each such percentage is the sum of the differences' sizes over the sum of the values'. A later case can differ by more than the sample's worst.", "Band edges and gaps weren't checked against measurements. These methods' gaps, HSE06's included, are usually under a free layer's quasiparticle gap."], "doubts": ["Some of these results are doubtful; see the notes after them."], "verdict": {"r²SCAN+rVV10": "The polar form is a local minimum.", "r²SCAN": "The polar form is a local minimum.", "PBEsol": "The polar form is a local minimum.", "LDA": "The polar form is a local minimum.", "methods_agree_on_whether_it_has_a_stable_polar_form": "yes", "lower_forms": "Another form, listed below or met on the path of reversal, lies under it by at least 40 meV a cell in r²SCAN+rVV10, 51 meV a cell in PBEsol and 70 meV a cell in LDA."}, "form_relaxed_from_a_polar_start": {"r²SCAN+rVV10": {"lattice_A": [3.95], "thickness_A": 6.85, "polar_shift_A": 0.398}, "r²SCAN": {"lattice_A": [3.972], "thickness_A": 6.84, "polar_shift_A": 0.399}, "PBEsol": {"lattice_A": [3.943], "thickness_A": 6.85, "polar_shift_A": 0.414}, "LDA": {"lattice_A": [3.905], "thickness_A": 6.81, "polar_shift_A": 0.411}, "r²SCAN+rVV10_bonds_A": ["In: 1 Se at 2.51, 3 Se at 2.62", "In: 3 Se at 2.65, 3 Se at 2.85"], "tension_along_x_and_y_N_per_m": {"r²SCAN+rVV10": [-2.27, -2.27], "r²SCAN": [-2.24, -2.24], "PBEsol": [-2.06, -2.06], "LDA": [-2.18, -2.18]}, "polarisation_pC_per_m": {"r²SCAN+rVV10": -12.31, "r²SCAN": -12.2, "PBEsol": -11.11, "LDA": -11.34, "HSE06": -12.64}, "potential's_step_V": {"r²SCAN+rVV10": -1.391, "r²SCAN": -1.378, "PBEsol": -1.255, "LDA": -1.281, "HSE06": -1.427}, "gap_eV": {"r²SCAN+rVV10": 1.244, "r²SCAN": 1.252, "PBEsol": 0.829, "PBEsol with spin–orbit coupling": 0.755, "LDA": 0.779, "HSE06": 1.607}, "valence_and_conduction_edges_against_the_vacuum_above_eV": {"r²SCAN+rVV10": [-6.57, -5.326], "r²SCAN": [-6.586, -5.334], "PBEsol": [-6.196, -5.367], "PBEsol with spin–orbit coupling": [-6.106, -5.351], "LDA": [-6.336, -5.557], "HSE06": [-6.82, -5.213]}, "their_places": {"r²SCAN+rVV10": ["0.22 of the way from Γ to M", "Γ"], "PBEsol with spin–orbit coupling": ["Γ", "Γ"], "HSE06": ["0.22 of the way from Γ to M", "Γ"]}}, "other_forms'_energies_on_that_lattice_meV_per_cell": {"with sixfold metals and the middle anion centred (AbCaB)": {"r²SCAN+rVV10": 11.0, "r²SCAN": 71.56, "PBEsol": -4.42, "LDA": -28.09, "HSE06": 115.44}, "with sixfold metals and the middle anion off-centre": {"r²SCAN+rVV10": -39.63, "r²SCAN": 5.6, "PBEsol": -51.01, "LDA": -70.19}, "polar, but stacked as AbBaC": {"r²SCAN+rVV10": 10.1, "r²SCAN": 9.11, "PBEsol": 12.93, "LDA": 15.0}}, "reversal_with_the_lattice_held": {"barrier_meV_per_cell": {"r²SCAN+rVV10": 21.2, "r²SCAN": 35.71, "PBEsol": 24.26, "LDA": 22.76, "HSE06": 40.23}, "deeper_well": "In r²SCAN+rVV10, PBEsol and LDA this path passes through a deeper well, out of which the climb is greater than the barrier.", "methods_agree_that_the_top_is_above_the_polar_form": "yes", "route": {"r²SCAN+rVV10": "Relaxed along its whole length. On part of it both metals are sixfold. Another band has its top at 21.3 meV.", "r²SCAN": "By the form with sixfold metals and the middle anion off-centre, with a top on each side of that.", "PBEsol": "Relaxed along its whole length. On part of it both metals are sixfold. Another band has its top at 24.3 meV.", "LDA": "Relaxed along its whole length. On part of it both metals are sixfold. Another band has its top at 22.8 meV."}, "r²SCAN+rVV10_path": {"distance_over_all_atoms_A": [0.0, 0.4, 0.76, 1.15, 1.59, 1.98, 2.5, 2.94, 3.38, 3.79, 4.25, 4.66, 5.07, 5.48], "energy_meV_per_cell": [0.0, 5.9, 15.9, 21.2, 10.2, -16.7, -39.3, -39.1, -25.0, 5.1, 21.0, 16.9, 5.9, 0.0], "HSE06_energy_meV_per_cell": [0.0, 7.6, 22.2, 36.7, 40.1, 30.2, 27.1, 25.2, 26.4, 37.5, 38.4, 24.4, 7.8, 0.0], "polar_shift_A": [0.4, 0.38, 0.35, 0.29, 0.2, 0.11, 0.0, 0.01, -0.08, -0.18, -0.28, -0.34, -0.38, -0.4], "potential's_step_V": [-1.39, -1.36, -1.29, -1.12, -0.84, -0.51, 0.03, -0.08, 0.4, 0.78, 1.07, 1.26, 1.36, 1.39], "bonds_at_the_top_A": ["In: 1 Se at 2.52, 1 Se at 2.60, 2 Se at 2.64", "In: 1 Se at 2.62, 2 Se at 2.66, 1 Se at 2.81, 1 Se at 2.82, 1 Se at 3.04"], "largest_force_left_at_the_top_eV_per_A": 0.011}}, "r²SCAN+rVV10_structure_relaxed_from_a_polar_start": {"cell_A": [[3.4212, -1.9752, 0.0], [3.4212, 1.9752, 0.0], [0.0, 0.0, 21.0]], "fractional_positions": {"Se": "0.0000 0.0000 0.3368; 0.3333 0.3333 0.5175; 0.0000 0.0000 0.6632", "In": "0.3333 0.3333 0.3982; 0.6667 0.6667 0.5989"}}, "notes_on_the_results": {"doubts": ["At HSE06's coarser settings r²SCAN+rVV10's energy with no polar shift is 16.6 meV, in place of 11.0, so HSE06's is rough."]}, "run_times": ["r²SCAN+rVV10 relaxation in VASP, 6 runs (5 atoms): 82 to 241 s each on 8 vCPUs (AMD EPYC).", "r²SCAN+rVV10 single point and bands in VASP (5 atoms): 87 s on 16 vCPUs (AMD EPYC).", "r²SCAN+rVV10 relaxation in VASP, 7 runs (5 atoms): 254 to 1,159 s each on 16 vCPUs (AMD EPYC, Intel Xeon).", "r²SCAN+rVV10 elastic band in VASP, 3 runs (5 atoms): 1,909 to 2,245 s each on 32 vCPUs (AMD EPYC).", "r²SCAN relaxation in VASP, 4 runs (5 atoms): 61 to 217 s each on 8 vCPUs (AMD EPYC).", "r²SCAN single point and bands in VASP (5 atoms): 111 s on 16 vCPUs (Intel Xeon).", "r²SCAN relaxation in VASP, 6 runs (5 atoms): 332 to 750 s each on 16 vCPUs (AMD EPYC, Intel Xeon).", "r²SCAN elastic band in VASP (5 atoms): 1,374 s on 32 vCPUs (AMD EPYC).", "PBEsol relaxation in VASP, 12 runs (5 atoms): 21 to 556 s each on 8 vCPUs (AMD EPYC, Intel Xeon).", "PBEsol single point and bands in VASP (5 atoms): 81 s on 8 vCPUs (AMD EPYC).", "PBEsol single point and bands with spin–orbit coupling in VASP (5 atoms): 197 s on 16 vCPUs (Intel Xeon).", "PBEsol elastic band in VASP, 2 runs (5 atoms): 531 to 1,561 s each on 32 vCPUs (AMD EPYC, Intel Xeon).", "PBEsol single points in VASP, 4 runs (5 atoms): 34 to 40 s each on 8 vCPUs (Intel Xeon).", "PBEsol single points in VASP, 17 runs (5 atoms): 47 to 162 s each on 16 vCPUs (AMD EPYC, Intel Xeon).", "LDA relaxation in VASP, 12 runs (5 atoms): 18 to 484 s each on 8 vCPUs (AMD EPYC, Intel Xeon).", "LDA single point and bands in VASP (5 atoms): 81 s on 8 vCPUs (AMD EPYC).", "LDA elastic band in VASP, 2 runs (5 atoms): 975 to 1,494 s each on 32 vCPUs (AMD EPYC).", "HSE06 single point in VASP, 16 runs (5 atoms): 166 to 856 s each on 32 vCPUs (AMD EPYC, Intel Xeon).", "r²SCAN+rVV10 single points with spin in VASP (5 atoms): 496 s on 16 vCPUs (AMD EPYC).", "r²SCAN+rVV10 single points with spin in VASP (5 atoms): 308 s on 8 vCPUs (AMD EPYC)."]}